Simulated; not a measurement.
{"formula": "Sc2InGa", "space_group": "P4/mmm", "property": "magnetic ground state among collinear orders", "method": {"name": "r²SCAN", "program": "dft", "known_error": "On metals with no moment on V to Ni or in an f shell in our tests, it told rightly whether a magnet has a net moment or is an antiferromagnet in 4 of 7, gave moments to 7 of 18 that have no magnetic order, and made weak magnets' moments several times too large. Its competing phases and elements may have used any of our builds. Put on one zero, their energies agreed within 0.13 meV per atom in nine of ten, but about one magnetic run in fifty ended in another state."}, "notes": ["The moments are spins alone, and a site's is that within a sphere whose radius is about 0.4 of its atom's shortest bond.", "r²SCAN can give a metal moments that are too large, or that the real one lacks, and can choose the wrong order."], "caution": "Some of these results are doubtful; see the notes after them.", "structure": {"cell": {"a": 3.126, "c": 8.359}, "sites": [["Sc", "2g", 0, 0, 0.2702], ["In", "1c", 0.5, 0.5, 0], ["Ga", "1d", 0.5, 0.5, 0.5]], "relaxed_in": "r²SCAN", "starting_structure": "a calculated one from the Alexandria database"}, "values": {"magnetic_order": "antiferromagnetic", "kind_of_order_is_decided_in_this_method": true, "net_moment_μB_per_formula_unit": 0.0, "site_moments_μB": {"Sc": [0.29, -0.29]}, "list_of_orders": [{"order": "the ground state's order (spins opposed in none of the Sc–Sc pairs at 3.11 Å, all at 3.87 Å and all at 4.57 Å)", "energy_meV_per_magnetic_atom": -4.2}, {"order": "spins opposed in none of the Sc–Sc pairs at 3.11 Å, all at 3.87 Å and none at 4.57 Å", "energy_meV_per_magnetic_atom": -3.2}, {"order": "spins opposed in none of the Sc–Sc pairs at 3.11 Å, none at 3.87 Å and all at 4.57 Å", "energy_meV_per_magnetic_atom": -0.9}, {"order": "parallel spins", "energy_meV_per_magnetic_atom": 0}]}, "ground_state": {"method": "r²SCAN", "program": "dft", "energy_above_hull_meV_per_atom": 28}, "notes_on_the_results": {"notes": ["By their coarse meshes of k-points, the list's energies can be several meV off.", "Spins are parallel out to 3.13 Å, and opposed in all of the Sc–Sc pairs at 3.84 Å and in none at 4.42 Å. The spins form alternating (001) layers, 3.8 to 4.5 Å apart.", "This is the lowest state found from 13 collinear starts. The list's distances and energies, per Sc, are from rougher runs with fewer k-points, on the structure relaxed from parallel spins. With the two compared states relaxed and with the full k-points, this state lies 5.4 meV per Sc below parallel spins. The list leaves out further states, from +8.1 up."]}}